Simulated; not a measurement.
{"film": "densified amorphous SiO₂", "guest": "Cd", "method": "Plane-wave PAW DFT in our DFT code, at Γ, in fixed periodic cells with one added atom of the guest. Many starts were proposed by a learned potential, and r²SCAN found every structure here, with a cutoff of 330 eV, coarse grids and a held total spin. Energies are single points at those structures, with a free spin and the program's search for lower electronic states, in r²SCAN, r²SCAN+rVV10 and PBEsol at 570 eV, and in HSE06 and DD-PBE0 at 510 eV. (The cutoffs are smooth, and the program's warnings quote their upper ends, 10% higher.) Another method may prefer another site, spin or path than r²SCAN's. DD-PBE0 is PBE0 with 1/ε∞ of exact exchange, here 0.43. A full shell with a wide gap was tested for a magnetic state only in r²SCAN. There is no spin–orbit coupling, and no thermal or zero-point term. A cell's highest filled and lowest empty Kohn–Sham levels are given where they lie at the guest, shifted for its images, which can put them outside the gap.", "cells": "The film is modelled by 5 periodic cells, with no surface, which were chosen from 12 for a low energy and a wide gap. Each was built from chosen groups, with no dangling bond, by Wooten, Winer and Weaire's bond switching on our own rough springs, at a chosen 2.7 g/cm³, so its chemistry is assumed, and a deposited film has more defects. The learned potential PET-MAD-S 1.6 then relaxed each, with or without a brief anneal, and kept whichever of 40 or more local disturbances lowered it, and r²SCAN+rVV10 relaxed it to zero stress. This record uses 2 of them.", "check_against_measurements": "We found no measured energy of solution or charge level to check these against. Ten ions' bonds in silica, two silicate glasses and As₂Se₃ were a mean of 3.7% from those in X-ray absorption, and mostly too long, which missed our mark of 3%. The measured ions have compensating charges nearby, which these lack, and six are in a glass of another composition.", "known_errors": "Cells scatter by a median 0.14 eV, and in 10 trials another seed's first search moved the stablest energy by a mean of 0.15 eV (each about 6% of a typical one), and at worst by 0.65 eV. In cells four times as large, 9 energies at charge +1 moved by a mean of 0.02 eV (about 1%), 16 at +2 by 0.10 eV (2%), and 10 at higher charges by 0.25 eV (5%), and at worst by 0.53 eV. About a tenth of charged sites have a potential that is centred away from the guest, and can be further off. VASP's r²SCAN, at the same structures, differed from 21 energies of solution by a mean of 0.04 eV (1.5%). A search twice as hard found a site over 0.1 eV lower for 16 of 81 charges, and ended that much higher for 3. Real films have rarer and deeper sites, and other defects, than a few small cells do, and their density may differ.", "film_alone": {"atoms_in_a_cell": {"Si": 40, "O": 80}, "density_g_per_cm3": 2.57, "r²SCAN_permittivity_at_Γ_as_a_median_of_three_cells": {"static": 4.32, "optical": 2.33}, "gap_at_Γ_eV": {"r²SCAN": 6.37, "r²SCAN+rVV10": 6.26, "PBEsol": 5.62, "HSE06": 7.54, "DD-PBE0": 10.23}}, "definitions": "An energy of solution is that of moving one atom from its own crystal (hcp Cd, relaxed in each semilocal method on a dense mesh), or from the vacuum, to the lowest site found in a cell. Any electrons go to or from the middle of that method's gap. A real contact sets another Fermi level, and each eV higher adds the charge × 1 eV, so a negative energy needn't mean that the metal dissolves. A charge is the whole cell's, and needn't be the guest's oxidation state. Its images are corrected by Kumagai and Oba's scheme. Charges from 0 to +2 were tried. A learned potential relaxed over 100 starts in a cell, in its voids and its bonds, and at each charge r²SCAN relaxed the lowest few and some others. The guest replaces no atom, so a slow reaction with the film could end lower. A charge has values only if r²SCAN leaves no loose electron, hole or spin in the film in at least half of the cells, though the film's own bonds may take up or give a pair of electrons. A level under 0 or over the gap lies in a band. Two of the film's atoms count as bonded up to 0.33 Å over their covalent radii's sum, unless both are Si, Ge, B or P and they share two or more N, O or C neighbours. A bond is listed as broken or made only if their distance also changes by over 0.5 Å, and a metal's contacts with metals, Si or Ge aren't listed.", "stablest_charge_at_mid-gap": {"r²SCAN": "0", "r²SCAN+rVV10": "0", "PBEsol": "0", "HSE06": "+1", "DD-PBE0": "+1"}, "its_mean_energy_of_solution_eV": {"from_its_crystal": {"r²SCAN": 1.51, "r²SCAN+rVV10": 1.38, "PBEsol": 1.62}, "from_the_free_atom": {"r²SCAN": 0.44, "r²SCAN+rVV10": 0.05, "PBEsol": 0.42, "HSE06": 0.75, "DD-PBE0": 0.34}}, "mean_charge_levels_over_the_valence_edge_eV": {"r²SCAN": {"+2/+1": 2.52, "+1/0": 3.0}, "r²SCAN+rVV10": {"+2/+1": 2.54, "+1/0": 2.97}, "PBEsol": {"+2/+1": 2.23, "+1/0": 2.49}, "HSE06": {"+2/+1": 3.3, "+1/0": 3.89}, "DD-PBE0": {"+2/+1": 5.01, "+1/0": 5.62}}, "methods_agree_on": {"the_stablest_charge": false, "the_sign_from_its_crystal": true, "the_sign_from_the_free_atom": true}, "by_charge": {"0": {"mean_from_its_crystal_eV": {"r²SCAN": 1.51, "r²SCAN+rVV10": 1.38, "PBEsol": 1.62}, "mean_from_the_free_atom_eV": {"r²SCAN": 0.44, "r²SCAN+rVV10": 0.05, "PBEsol": 0.42, "HSE06": 0.87, "DD-PBE0": 0.84}, "r²SCAN_lowest_sites": {"cell 1": {"from_its_crystal_eV": 1.87, "film's_bonds_changed": "none", "neighbours_Å": "none (the nearest is O at 2.77)", "guest's_Bader_charge_e": 0.18, "cell's_moment_μB": 0, "highest_filled_level": {"over_the_film's_valence_edge_eV": 3.65, "share_on_the_guest": 0.63}, "atoms_within_3.6_Å_of_the_guest_xyz": "O -2.50 -0.84 0.86; O 1.96 1.40 -1.59; O 2.40 -1.69 -0.04; O 0.88 -1.91 2.08; O 1.57 2.51 0.74; O -1.77 -1.96 -1.56; Si -2.92 -1.29 -0.65; O -1.88 1.20 2.44; Si 0.77 2.24 -2.35; O -0.50 1.47 -2.98; Si 2.70 2.10 -0.33; O 0.12 3.24 -1.24; Si 2.05 -2.64 1.21; Si -3.09 0.35 1.80"}, "cell 2": {"from_its_crystal_eV": 1.14, "film's_bonds_changed": "none", "neighbours_Å": "none (the nearest is O at 3.11)", "guest's_Bader_charge_e": 0.15, "cell's_moment_μB": 0, "highest_filled_level": {"over_the_film's_valence_edge_eV": 3.23, "share_on_the_guest": 0.71}, "atoms_within_3.6_Å_of_the_guest_xyz": "O -0.10 -2.74 -1.46; O -1.41 2.25 1.69; O 0.53 -0.78 3.05; O 0.59 3.15 0.10; O -3.23 -0.27 -0.03; O 2.64 0.67 2.01; O -0.36 -0.72 -3.33; O 2.58 -0.56 -2.43"}}}, "+1": {"mean_from_its_crystal_eV": {"r²SCAN": 1.69, "r²SCAN+rVV10": 1.54, "PBEsol": 1.94}, "mean_from_the_free_atom_eV": {"r²SCAN": 0.62, "r²SCAN+rVV10": 0.21, "PBEsol": 0.74, "HSE06": 0.75, "DD-PBE0": 0.34}, "r²SCAN_lowest_sites": {"cell 1": {"from_its_crystal_eV": 1.76, "charge_correction_in_that_eV": 0.38, "film's_bonds_changed": "none", "neighbours_Å": "O 2.53, O 2.54, O 2.57", "guest's_Bader_charge_e": 0.86, "cell's_moment_μB": 1.0, "guest's_Hirshfeld_moment_μB": 0.63, "highest_filled_level": {"over_the_film's_valence_edge_eV": 1.97, "share_on_the_guest": 0.6}, "lowest_empty_level": {"over_the_film's_valence_edge_eV": 3.07, "share_on_the_guest": 0.59}, "atoms_within_3.6_Å_of_the_guest_xyz": "O 2.07 -1.44 -0.20; O 0.62 -1.61 1.87; O -2.44 -0.52 0.62; O 1.65 1.49 -1.65; O 1.32 2.62 0.63; O -1.86 -1.72 -1.70; Si 1.84 -2.41 1.09; Si -3.03 -1.06 -0.81; O -1.98 1.41 2.28; Si 2.47 2.25 -0.45; Si 0.55 2.44 -2.45; O 1.54 -1.57 -2.77; O -0.72 1.65 -3.07"}, "cell 2": {"from_its_crystal_eV": 1.63, "charge_correction_in_that_eV": 0.38, "film's_bonds_changed": "none", "neighbours_Å": "O 2.50, O 2.59, O 2.65", "guest's_Bader_charge_e": 0.86, "cell's_moment_μB": 1.0, "guest's_Hirshfeld_moment_μB": 0.7, "highest_filled_level": {"over_the_film's_valence_edge_eV": 1.22, "share_on_the_guest": 0.67}, "lowest_empty_level": {"over_the_film's_valence_edge_eV": 2.46, "share_on_the_guest": 0.65}, "atoms_within_3.6_Å_of_the_guest_xyz": "O -0.80 2.19 0.90; O 1.11 -0.80 2.20; O -2.51 -0.29 -0.79; O 1.20 3.07 -0.63; O 3.14 0.64 1.15; O 0.47 -2.61 -2.16; Si -1.96 2.03 2.08; Si 2.77 -0.64 2.05; Si 0.04 3.55 0.41"}}}, "+2": {"mean_from_its_crystal_eV": {"r²SCAN": 2.36, "r²SCAN+rVV10": 2.14, "PBEsol": 2.51}, "mean_from_the_free_atom_eV": {"r²SCAN": 1.29, "r²SCAN+rVV10": 0.81, "PBEsol": 1.32, "HSE06": 1.22, "DD-PBE0": 0.44}, "r²SCAN_lowest_sites": {"cell 1": {"from_its_crystal_eV": 2.37, "charge_correction_in_that_eV": 1.47, "film's_bonds_changed": "none", "neighbours_Å": "O 2.19, O 2.27, O 2.35, O 2.41, O 2.53, O 2.56, O 2.65", "guest's_Bader_charge_e": 1.44, "cell's_moment_μB": 0, "lowest_empty_level": {"over_the_film's_valence_edge_eV": 3.29, "share_on_the_guest": 0.41}, "atoms_within_3.6_Å_of_the_guest_xyz": "O -1.06 -0.33 -1.89; O 1.56 1.02 1.30; O -0.47 -2.30 0.08; O -2.07 0.43 1.17; O 2.43 -0.59 -0.41; O -1.00 2.36 0.02; O 0.93 1.27 -2.14; Si 2.74 -0.16 1.15; Si -1.75 2.03 1.44; Si -0.14 0.46 -3.05; O -0.57 1.97 2.56; O 1.28 -2.43 -1.83; Si -0.04 -3.18 -1.30; Si 1.05 2.10 2.52; Si -2.71 -0.74 -2.00; Si -1.19 -2.89 1.49; O 2.42 -1.42 2.09"}, "cell 2": {"from_its_crystal_eV": 2.36, "charge_correction_in_that_eV": 1.46, "film's_bonds_changed": "none", "neighbours_Å": "O 2.32, O 2.34, O 2.36, O 2.37, O 2.39, O 2.52", "guest's_Bader_charge_e": 1.46, "cell's_moment_μB": 0, "lowest_empty_level": {"over_the_film's_valence_edge_eV": 2.86, "share_on_the_guest": 0.46}, "atoms_within_3.6_Å_of_the_guest_xyz": "O -1.54 -1.59 0.69; O -2.19 0.25 -0.78; O 0.55 0.28 -2.27; O -0.23 0.28 2.34; O 2.00 -0.23 1.29; O 0.43 2.36 -0.77; Si 1.36 0.44 2.66; Si -2.89 -1.11 -0.15; Si 1.08 1.88 -2.23; O 3.14 -0.49 -0.95; Si 0.17 -1.09 -3.19; O 0.59 -2.39 -2.32; Si 3.34 -0.96 0.60; O -2.49 1.53 2.08"}}}}, "doubts": ["Some of these results are doubtful; see the notes after them."], "notes_on_the_results": {"doubts": ["No lower charge than the stablest was tried."]}, "run_times": ["the guest's starting places, by geometry alone, 2 runs: 14 to 16 s each on 4 vCPUs (AMD EPYC 9755).", "relaxations with a learned potential, and not DFT, 12 runs (121 atoms): 6 to 33 s each on one shared H100.", "relaxations at each charge, in r²SCAN at the searches' cutoff, in our DFT code, 2 runs (121 atoms): 47 to 51 s each on one H100.", "single points in r²SCAN, then r²SCAN+rVV10, then PBEsol, with the search for lower states, in our DFT code, 8 runs (120 to 121 atoms): 51 to 247 s each on 8 vCPUs (AMD EPYC, AMD EPYC 9755).", "single points in HSE06, then DD-PBE0, with the search for lower states, in our DFT code, 2 runs (120 atoms): 13 to 21 s each on one H200.", "single points in HSE06, then DD-PBE0, with the search for lower states, in our DFT code, 6 runs (121 atoms): 16 to 24 s each on one H100.", "relaxations of the film with the guest taken out, in r²SCAN at the searches' cutoff, in our DFT code, 2 runs (120 atoms): 123 to 135 s each on 4 vCPUs (AMD EPYC 9755).", "the free atom in r²SCAN, in our DFT code (1 atoms): 21 s on 8 vCPUs (AMD EPYC).", "the free atom in r²SCAN+rVV10, in our DFT code (1 atoms): 33 s on 8 vCPUs (AMD EPYC).", "the free atom in PBEsol, in our DFT code (1 atoms): 8 s on 8 vCPUs (AMD EPYC).", "the free atom in HSE06, in our DFT code (1 atoms): 29 s on 8 vCPUs (AMD EPYC).", "the free atom in DD-PBE0, in our DFT code (1 atoms): 50 s on 8 vCPUs (AMD EPYC 9755).", "the guest's own crystal, relaxed in r²SCAN, in our DFT code (2 atoms): 21 s on 8 vCPUs (AMD EPYC).", "the guest's own crystal, relaxed in r²SCAN+rVV10, in our DFT code (2 atoms): 26 s on 8 vCPUs (AMD EPYC).", "the guest's own crystal, relaxed in PBEsol, in our DFT code (2 atoms): 16 s on 8 vCPUs (AMD EPYC)."]}